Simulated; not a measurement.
{"formula": "NiTi2(PO4)3", "space_group": "R-3c", "property": "band gap", "method": {"name": "HSE06, without phonons or spin–orbit coupling", "program": "dft", "known_error": "In our tests on 44 magnetic insulators of 3d metals, HSE06 missed the measured gap, mostly an edge of absorption, by 0.7 eV on average, and was usually too wide."}, "notes": ["The least direct gap is taken within one spin.", "HSE06's band edges were sought on its k-mesh, at points where the ground state's bands lie at or near their edges, and where its own levels pointed to a narrower gap. So a place that symmetry doesn't fix is usually taken from those bands, and is only rough.", "HSE06 can hold up moments and open a false gap in a compound that is really a metal, as many with one d electron or a mixed valence are.", "Coordinates of k are in the reciprocal axes of the conventional cell.", "The remaining notes are on the crystal's structure and ground state.", "r²SCAN+U can choose the wrong magnetic order, or give one to a crystal that really has none."], "caution": "The crystal's structure or ground state is in some doubt; see the notes after the results.", "structure": {"cell": {"a": 8.594, "c": 20.403}, "sites": [["Ni", "6b", 0, 0, 0], ["Ti", "12c", 0, 0, 0.1436], ["P", "18e", 0.2965, 0, 0.25], ["O", "36f", 0.0092, 0.1993, 0.311], ["O", "36f", 0.0158, 0.1819, 0.9254]], "relaxed_in": "r²SCAN+U (U = 2.4 eV on Ni and 1.4 eV on Ti)", "starting_structure": "a calculated one from the Materials Project"}, "values": {"band_gap_eV": 0.48, "gap_type": "indirect, but nearly direct", "valence_top_at": "near k = (0, 0, 0.79)", "conduction_bottom_at": "near k = (0, 0, 1.14)", "least_direct_gap_eV": 0.5, "least_direct_gap_at": "near k = (0, 0, 0.98)", "sizes_of_the_largest_moments_within_atomic_spheres_μB": {"Ni": 1.78, "Ti": 0.36}}, "ground_state": {"method": "r²SCAN+U", "program": "dft", "energy_above_hull_meV_per_atom": 28, "band_gap_eV": 0.27, "magnetic_order": "ferromagnetic", "kind_of_order_is_decided_in_this_method": false}, "notes_on_the_results": {"notes": ["At their nearest, the two edges' k-points lie 0.11 Å⁻¹ apart.", "Both edges belong to the majority spin.", "The remaining notes are on the crystal's structure and ground state.", "The lowest calculated mixture of competing phases rests on the fitted energy of Ni, with which that metal's compounds are usually off by 0.1 eV for each of its atoms, and seldom by over 0.3. Alloys and other metal-rich compounds of Ni are left out in r²SCAN+U, and one of them might lower the mixture.", "The magnetic order is undecided, since the lowest states are too close to rank with confidence."]}, "run_times": {"this_property": ["HSE06 single point with band energies, 3 runs (36 atoms, 16 k-points, spin-polarised): from 87 s (bands at 5 k-points) to 99 s (bands at 11 k-points) on 16 vCPUs (AMD EPYC), summing to 4.7 min.", "PBEsol+U single point, 2 runs (36 atoms, 9 k-points, spin-polarised): 14 to 26 s each on 4 vCPUs.", "PBEsol+U search for the lowest filling of the orbitals (36 atoms, 9 k-points, spin-polarised, light settings): 5.6 min on 4 vCPUs (AMD EPYC).", "Together these used 99 vCPU-minutes."]}}